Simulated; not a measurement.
{"formula": "Mn5Si4O14", "space_group": "P-1", "property": "magnetic ground state among collinear orders", "method": {"name": "r²SCAN+U (U = 1.7 eV on Mn)", "program": "dft", "known_error": "On oxides and halides with a U in our tests, it told rightly whether a magnet has a net moment or is an antiferromagnet in 158 of 184, missed measured ordered moments by 0.3 μB on average, and gave an order to 10 of 11 that really have none. Its competing phases and elements may have used any of our builds. Put on one zero, their energies agreed within 0.13 meV per atom in nine of ten, but about one magnetic run in fifty ended in another state."}, "notes": ["The moments are spins alone, and a site's is that within a sphere whose radius is about 0.4 of its atom's shortest bond.", "A label such as Mn1 counts that element's sites, in the structure's order.", "In our tests on oxides of divalent Mn or Ni, the gap in r²SCAN with a U was mostly too narrow, by up to 1.8 eV."], "caution": "Some of these results are doubtful; see the notes after them.", "structure": {"cell": {"a": 7.606, "b": 8.911, "c": 9.451, "alpha": 103.88, "beta": 99.88, "gamma": 104.56}, "sites": [["Mn", "2i", 0.1373, 0.0699, 0.2702], ["Mn", "2i", 0.2139, 0.7293, 0.2358], ["Mn", "2i", 0.2598, 0.3045, 0.6033], ["Mn", "2i", 0.2783, 0.1927, 0.9052], ["Mn", "2i", 0.3678, 0.4321, 0.2204], ["Si", "2i", 0.0737, 0.8095, 0.9267], ["Si", "2i", 0.2025, 0.923, 0.5643], ["Si", "2i", 0.271, 0.5618, 0.9139], ["Si", "2i", 0.404, 0.6789, 0.548], ["O", "2i", 0.0144, 0.1635, 0.4452], ["O", "2i", 0.1313, 0.6524, 0.8461], ["O", "2i", 0.1448, 0.9604, 0.8655], ["O", "2i", 0.1534, 0.2278, 0.1139], ["O", "2i", 0.1528, 0.8534, 0.1095], ["O", "2i", 0.2197, 0.9075, 0.3902], ["O", "2i", 0.2045, 0.3724, 0.8031], ["O", "2i", 0.2406, 0.5614, 0.0822], ["O", "2i", 0.2863, 0.1158, 0.6636], ["O", "2i", 0.3021, 0.6175, 0.3682], ["O", "2i", 0.3388, 0.8278, 0.6322], ["O", "2i", 0.3685, 0.258, 0.4312], ["O", "2i", 0.3647, 0.5305, 0.6216], ["O", "2i", 0.4902, 0.6518, 0.936]], "relaxed_in": "r²SCAN+U (U = 1.7 eV on Mn)", "starting_structure": "a calculated one from the Materials Project"}, "values": {"magnetic_order": "antiferromagnetic", "kind_of_order_is_decided_in_this_method": true, "net_moment_μB_per_formula_unit": 0.0, "site_moments_μB": {"Mn1": [4.21, -4.21], "Mn2": [3.3, -3.3], "Mn3": [3.36, -3.36], "Mn4": [4.02, -4.02], "Mn5": [4.05, -4.05], "O1": [0.09, -0.09], "O4": [0.04, -0.04], "O8": [0.03, -0.03]}, "list_of_orders": [{"order": "the ground state's order (spins opposed in all of the Mn4–Mn5 pairs at 3.09 Å, none of the Mn2–Mn5 pairs at 3.14 Å, none of the Mn1–Mn3 pairs at 3.17 Å and none of the Mn1–Mn5 pairs at 3.39 Å)", "energy_meV_per_magnetic_atom": -13.1}, {"order": "spins opposed in all of the Mn4–Mn5 pairs at 3.09 Å, none of the Mn2–Mn5 pairs at 3.14 Å, none of the Mn1–Mn3 pairs at 3.17 Å and all of the Mn1–Mn5 pairs at 3.39 Å", "energy_meV_per_magnetic_atom": -12.0}, {"order": "spins opposed in all of the Mn4–Mn5 pairs at 3.09 Å, all of the Mn2–Mn5 pairs at 3.14 Å, none of the Mn1–Mn3 pairs at 3.17 Å and none of the Mn1–Mn5 pairs at 3.39 Å", "energy_meV_per_magnetic_atom": -10.3}, {"order": "parallel spins", "energy_meV_per_magnetic_atom": 0}]}, "ground_state": {"method": "r²SCAN+U", "program": "dft", "energy_above_hull_meV_per_atom": 60}, "notes_on_the_results": {"notes": ["By their coarse meshes of k-points, the list's energies can be several meV off.", "Spins are opposed in all of the Mn4–Mn5 pairs at 3.07 Å and in all of the Mn3–Mn5 pairs at 3.08 Å.", "This is the lowest state found from 48 collinear starts. The list's distances and energies, per Mn, are from rougher runs with fewer k-points, on the structure relaxed from parallel spins. With the two compared states relaxed and with the full k-points, this state lies 16.1 meV per Mn below parallel spins. The list leaves out further states, from −9.7 up.", "The electrons with a U may settle in several states, and this is the lowest that a search found in this cell."]}}